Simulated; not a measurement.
{"formula": "YBiCu2O2S2", "space_group": "P4mm", "property": "infrared spectrum", "method": {"name": "r²SCAN, from the harmonic vibrations at Γ and the Born charges", "program": "dft", "known_error": "In our tests of r²SCAN on 200 measured infrared and Raman lines of 41 crystals, half of the frequencies were within 1.6% and nine in ten within 7%, soft ones worst, but no intensity was compared with a measurement."}, "notes": ["By symmetry, the optical modes are 2B1, seen in Raman spectra alone; and 5A1 + 7E, seen in both Raman and infrared spectra.", "Only a few kinds of bond are examined in naming a mode's motion, so it may also stretch others.", "The lines are at their harmonic, transverse frequencies. Stability away from Γ wasn't calculated. Intensities are areas, averaged over directions and for a mole of the formula as it's written. A relative one has the largest as 100, and is null where symmetry forbids the line. Brackets give the direction of the field that is absorbed. Only the main shares of the kinetic energy are given.", "r²SCAN can greatly overstate the polar distortion of a salt of Pb or Bi, and the frequencies and the static permittivity may then be well off.", "The values leave out spin–orbit coupling.", "The remaining notes are on the crystal's structure and ground state.", "r²SCAN binds monovalent Cu in oxides too weakly against divalent Cu and the metal, by about 0.1 eV for each Cu atom in our test against measurement. So it makes Cu₂O unstable against CuO and Cu, though the real one is stable.", "r²SCAN puts Cu's and Ag's filled d levels too high, so such a compound's gap is typically 0.6 to 1.1 eV too narrow, and can close.", "With spin–orbit coupling a gap in r²SCAN is usually too narrow, so it needn't be nearer the real one than the gap without."], "structure": {"cell": {"a": 3.826, "c": 8.506}, "sites": [["Y", "1a", 0, 0, 0], ["Bi", "1b", 0.5, 0.5, 0.285], ["Cu", "2c", 0.5, 0, 0.6555], ["O", "2c", 0.5, 0, 0.1411], ["S", "1a", 0, 0, 0.4923], ["S", "1b", 0.5, 0.5, 0.8301]], "relaxed_in": "r²SCAN", "starting_structure": "a calculated one from the Open Quantum Materials Database"}, "values": {"infrared_active_lines": 12, "strongest_line_cm-1": 332, "its_intensity_km_per_mol": 2645, "total_intensity_km_per_mol": 6404, "highest_polar_longitudinal_frequency_cm-1": 556, "lines": [{"frequency_cm-1": 49, "symmetry": "E (⊥ c)", "relative_intensity": 3, "raman_active": true, "kinetic_energy": "Cu 59%, Bi 31%"}, {"frequency_cm-1": 88, "symmetry": "B1", "relative_intensity": null, "raman_active": true, "kinetic_energy": "Cu 100%"}, {"frequency_cm-1": 88, "symmetry": "E (⊥ c)", "relative_intensity": 6, "raman_active": true, "kinetic_energy": "Cu 80%, S 19%"}, {"frequency_cm-1": 97, "symmetry": "A1 (∥ c)", "relative_intensity": 3, "raman_active": true, "kinetic_energy": "Cu 56%, Bi 26%"}, {"frequency_cm-1": 102, "symmetry": "E (⊥ c)", "relative_intensity": 17, "raman_active": true, "kinetic_energy": "Y 36%, Bi 24%, S 24%"}, {"frequency_cm-1": 141, "symmetry": "E (⊥ c)", "relative_intensity": 32, "raman_active": true, "kinetic_energy": "S 56%, Y 33%"}, {"frequency_cm-1": 179, "symmetry": "A1 (∥ c)", "relative_intensity": 23, "raman_active": true, "kinetic_energy": "S 74%, Cu 19%"}, {"frequency_cm-1": 210, "symmetry": "A1 (∥ c)", "relative_intensity": 3, "raman_active": true, "kinetic_energy": "Y 67%, Bi 27%"}, {"frequency_cm-1": 228, "symmetry": "E (⊥ c)", "relative_intensity": 4, "raman_active": true, "kinetic_energy": "S 81%, Cu 18%"}, {"frequency_cm-1": 291, "symmetry": "A1 (∥ c)", "relative_intensity": 0, "raman_active": true, "kinetic_energy": "S 94%"}, {"frequency_cm-1": 332, "symmetry": "E (⊥ c)", "relative_intensity": 100, "raman_active": true, "kinetic_energy": "O 88%", "motion": "stretches Bi–O and Y–O"}, {"frequency_cm-1": 372, "symmetry": "B1", "relative_intensity": null, "raman_active": true, "kinetic_energy": "O 100%", "motion": "stretches Bi–O and Y–O"}, {"frequency_cm-1": 478, "symmetry": "A1 (∥ c)", "relative_intensity": 50, "raman_active": true, "kinetic_energy": "O 89%", "motion": "stretches Bi–O and Y–O"}, {"frequency_cm-1": 499, "symmetry": "E (⊥ c)", "relative_intensity": 0, "raman_active": true, "kinetic_energy": "O 99%", "motion": "stretches Y–O and Bi–O"}]}, "ground_state": {"method": "r²SCAN", "program": "dft", "energy_above_hull_meV_per_atom": 25, "magnetic_order": "none"}, "notes_on_the_results": {"notes": ["The Born charges, as means over directions and each element's atoms, are 4.59 for Y, 5.32 for Bi, 0.84 for Cu, −3.30 for O and −2.49 for S. A line's dipole needn't follow from the mean Born charges, since their principal values run from −3.92 to −2.59 for O."]}, "run_times": {"this_property": ["r²SCAN DFPT Γ-point phonons, permittivity and Born charges with their ground state (8 atoms, 192 k-points, further k-points of its own for the field's response): 50 s on 16 vCPUs (AMD EPYC)."]}}